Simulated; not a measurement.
{"fragment": "AlH3(N(CH3)3)", "formula": "AlC3H12N", "covered_by": "hfac*, 2 in the cell, or 1.3 a nm²", "abbreviations": {"hfac": "hexafluoroacetylacetonate, C5HO2F6"}, "face": "Rh(111)", "about": "Part of a network of reactions for the thermal atomic layer deposition of Rh on itself. The slab was cut from the crystal at rev-vdW-DF2's lattice (a = 3.811 Å), and is 6.6 Å thick, with its lowest 50% of atoms held. In rev-vdW-DF2's tests of this slab with Cl, CO and an adatom, a finer k-mesh than the energies' moved an energy of adsorption by up to 0.01 eV (0.6%), a wider cell (where the site was the same) by 0.04 eV (2.1%), and more held layers by 0.06 eV (3.0%), where the percentages are of those energies' mean size. The clean slab has no moment in rev-vdW-DF2, but r²SCAN+rVV10 has a magnetic state that is 3 meV an atom lower, which isn't used.", "method": "Plane-wave PAW DFT in our DFT code. rev-vdW-DF2 made the structures and vibrations, from starts that learned potentials proposed, and r²SCAN+rVV10, optB88-vdW and RPBE are single points on those structures. optB88-vdW is close kin to rev-vdW-DF2, so their agreement shows little. RPBE has no dispersion, so it binds large fragments too weakly, to the slab and to each other. A star marks what is adsorbed. Energies are electronic, with no zero-point energy unless they say so. PET-MAD ran with D3 dispersion. The slab is Rh100, with its lowest 50 atoms held, in a cell of 1.57 nm² by 25 Å, with a dipole correction. Its k-mesh is 2×2 shifted for structures and 3×3 for energies, which are extrapolated from a Gaussian smearing of 0.2 eV. Each energy had a search for lower electronic states. rev-vdW-DF2's also tested for a magnet, and the other methods have spin only where it found one. In a bond or a structure the slab's atoms are marked (s) and the layer's (l), and z is from the slab's highest atom under the layer alone. Atoms count as bonded within 1.22 times the sum of their covalent radii plus 0.1 Å, and hollows of different stacking aren't told apart. Wavenumbers are with the slab held still, so by the reduced mass the stretch of a bond to one of its atoms is too low, by up to about half where that atom is much the lighter. The layer is held still too, so the stretch of a heavy atom's bond to one of its light atoms can be several times too low. The layer's copies are spectators, and whatever the equation names is added to them. Every structure has that same count, which stay whole on the slab but are arranged anew, and its energy is taken against the layer alone, as its own search arranged it, which needn't be the lowest way. What is added can squeeze the spectators into the rest of a small cell, which can cost more than on a wide face at this coverage. Only a metal atom that is added, bare or in a complex, may bond to spectators, and not if one of its ligands is their like. Any other bond to one counts as another species, and so as another step. Whether such a layer would form, or last at a process's temperature, isn't tested here.", "the_layer_alone_in_rev-vdW-DF2": {"copies_by_their_bonds": {"C to 1 Rh (×3); O to 1 Rh; O to 2 Rh": 2}}, "known_errors": ["Against 9 binding energies of H, O and small molecules on Ru, Rh and Ir, derived from measurements, the mean absolute error was 0.33 eV (29% of the mean size) in rev-vdW-DF2, 0.49 (43%) in r²SCAN+rVV10, 0.33 (29%) in optB88-vdW and 0.29 (25%) in RPBE. In rev-vdW-DF2, all of them were too strong. RPBE's error is mostly that of NH₃ and two alkanes, which it binds too weakly or not at all. In rev-vdW-DF2, 7 differences between them of over 0.2 eV (0.61 on average) were 25% off, and 100% had the right sign. So rev-vdW-DF2 missed our pass mark (0.2 eV and 25%, with differences under 50% off and 85% right in sign). Trends between faces are barely tested. No measured case had a halogen, a precursor or a large ligand, or was on Mo or a compound.", "In all 26 whole reactions that were checked against tabulated enthalpies (of metal halides, carbonyls and RuO₄), all four methods put the way from the gaseous precursor to the film too far uphill, by a mean 1.6 to 1.9 eV a molecule (47% to 57% of the mean size). Their spread doesn't show this error, and how it's shared among the steps is unknown.", "That check is of clean faces. Among spectators only two values were checked, water's binding among O on Ru and CO's barrier to burning among O on Rh (with 0.44 of a layer, against the measured 0.5), and the mean absolute error was 0.18 eV (20% of the mean size) in rev-vdW-DF2, 0.33 (37%) in r²SCAN+rVV10, 0.18 (21%) in optB88-vdW and 0.27 (30%) in RPBE. These are too few for a pass.", "A lower arrangement may exist. A fragment that is no step's reactant has seldom had such a start.", "Of 161 random states and tops on covered faces, a search twice as long from another seed found one lower by over 0.1 eV for 29 (18%), by 1.12 eV at most, and only a higher one for 25. It found one for 1 of the 2 that had none.", "In 14 random cases with no spin in the narrower cells, VASP's r²SCAN+rVV10 gave the saddles' heights over their two ends within 0.008 eV of this program's on average (1.0% of their mean size), and 0.04 eV at worst."], "search": "The learned potential PET-MAD relaxed 56 starts, and then 32 changes to the lowest. The starts brought the free molecule down onto the layer or into a hole in it, or took its poses from the clean face, so a lower form may lie behind a barrier. Some were set aside, as it broke up (18 starts). Another learned potential relaxed the lowest again. DFT relaxed 4 of the proposed structures.", "reaction": "AlH3(N(CH3)3)(g) → AlH3(N(CH3)3)*", "its_energy_eV": {"covered": {"rev-vdW-DF2": -4.63, "r²SCAN+rVV10": -5.2, "optB88-vdW": -4.56, "RPBE": -3.28, "range": "1.92 eV, 43% of their mean size (0.64 eV without RPBE)", "signs": "agree"}}, "entrance": "PET-MAD pressed the molecule through the layer onto the slab and lifted it off in several ways, and DFT relaxed only the highest point of the lowest one or two, with the height of its centre held and springs that keep its bonds from stretching far, which can raise it. A point whose layer then moved by over 0.8 Å is passed over, so the easiest way in may be lower. It lay 3.2 Å from the slab, and at -0.39 eV against the free molecule in rev-vdW-DF2. So no clear barrier over the gas was seen, but the potential may hide one further in.", "in_rev-vdW-DF2": {"bonded": "Al to 3 Rh; H to 1 Rh (×3)", "bonds_to_the_slab_Å": {"Al1–Rh(s)": [2.39, 2.4, 2.42], "H15–Rh(s)": [1.63], "H16–Rh(s)": [1.64], "H17–Rh(s)": [1.66]}, "own_bonds_Å": {"Al1–N6": 1.97, "C2–N6": 1.49, "N6–C7": 1.5, "N6–C11": 1.5, "Al1–H15": 1.91, "Al1–H16": 1.91, "Al1–H17": 1.88}, "bader_charge_e": 1.31, "bader_charges_e": {"Al1": 2.21, "C2": 0.27, "N6": -1.18, "C7": 0.25, "C11": 0.26}, "work_function_eV": {"the_layer_alone": 5.93, "with_it": 4.67}, "wavenumbers_cm-1": "51 60 72 155 159 167 227 260 273 281 284 319 337 403 407 410 417 570 746 776 794 839 958 969 1036 1084 1084 1218 1220 1231 1398 1401 1429 1432 1435 1439 1458 1459 1464 1678 1752 1824 2936 2946 2948 3019 3022 3028 3036 3042 3055", "to_the_nearest_spectators_Å": ["H14–F(l) 2.46", "Al1–O(l) 3.76"], "structure_Å": "Al1 0.00 0.00 1.60; C2 0.24 -1.16 4.18; H3 0.26 -1.05 5.28; H4 -0.60 -1.81 3.90; H5 1.18 -1.60 3.84; N6 0.06 0.18 3.55; C7 1.20 1.08 3.91; H8 1.24 1.20 5.00; H9 2.14 0.63 3.56; H10 1.07 2.06 3.43; C11 -1.23 0.79 4.01; H12 -1.22 0.89 5.11; H13 -2.07 0.16 3.70; H14 -1.35 1.78 3.56; H15 -0.21 1.89 1.41; H16 1.59 -1.05 1.47; H17 -1.53 -1.08 1.47; Rh(s) -1.40 -0.88 -0.17; Rh(s) 1.39 -0.88 -0.15; Rh(s) -0.03 1.60 -0.18; F(l) -1.58 4.06 2.65; O(l) -3.74 0.42 1.51"}, "notes": ["So that value says nothing of the layer's effect, and isn't given."], "doubts": ["Some of these results are doubtful; see the notes after them."], "notes_on_the_results": {"doubts": ["On PET-MAD 18 of 56 starts of AlH3(N(CH3)3)* broke up, so it may split where it reaches the slab, as most of those starts put it in a ready hole in the layer. Its state is only the lowest that stayed whole."]}, "run_times": ["a search for a fragment's layers with the learned potential PET-MAD (184 atoms): 4,902 s on 16 vCPUs (AMD EPYC).", "anneals by molecular dynamics, and relaxations with a learned potential, and not DFT (128 atoms): 99 s on one shared H100.", "relaxations with a learned potential, and not DFT, 2 runs (128 to 145 atoms): 1 to 2 s each on one shared H100.", "rev-vdW-DF2 relaxation of a slab in our DFT code, 8 runs (128 to 145 atoms): 282 to 767 s each on 16 vCPUs (AMD EPYC, Intel Xeon).", "rev-vdW-DF2 single point on a slab in our DFT code, with a search for lower electronic states, 5 runs (128 to 145 atoms): 104 to 2,424 s each on 16 vCPUs (AMD EPYC, Intel Xeon).", "a search for a fragment's poses with the learned potential PET-MAD (117 atoms): 1,973 s on 16 vCPUs (Intel Xeon).", "a search for a fragment's poses among spectators with the learned potential PET-MAD (145 atoms): 2,061 s on 16 vCPUs (AMD EPYC).", "r²SCAN+rVV10 single point on a slab in our DFT code, with a search for lower electronic states, 4 runs (128 to 145 atoms): 606 to 1,449 s each on 16 vCPUs (AMD EPYC, Intel Xeon).", "optB88-vdW single point on a slab in our DFT code, with a search for lower electronic states, 4 runs (128 to 145 atoms): 187 to 548 s each on 16 vCPUs (AMD EPYC, Intel Xeon).", "RPBE single point on a slab in our DFT code, with a search for lower electronic states, 4 runs (128 to 145 atoms): 91 to 195 s each on 16 vCPUs (AMD EPYC).", "rev-vdW-DF2 force constants of an adsorbate by finite differences in our DFT code, 3 runs (145 atoms): 1,081 to 1,358 s each on 16 vCPUs (AMD EPYC).", "rev-vdW-DF2 relaxation with a molecule's height held in our DFT code, with the learned potential PET-MAD choosing the steps, 2 runs (145 atoms): 304 to 1,800 s each on 16 vCPUs (AMD EPYC, Intel Xeon).", "a run of our DFT code that needed more memory (145 atoms): 490 s on 16 vCPUs (AMD EPYC).", "rev-vdW-DF2 single point on a slab in our DFT code, with a search for lower electronic states (145 atoms): 761 s on 32 vCPUs (AMD EPYC)."]}